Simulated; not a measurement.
{"series": "Ions by the loss of Cl from IrHₙCl, in the gas", "what_changes": "the number of H ligands, n", "about": "These values are gathered from the members' own records, and the series may have further members that aren't given here. A pair of members is compared in the methods that have both. The methods disagree on it if two put it in opposite orders, each by more than any stated margin, and it's otherwise too close to tell if one is within that margin. Signs are counted likewise. A percentage is null where the mean size is within the margin. Agreement between methods doesn't show that they're right.", "quantities": [{"quantity": "the threshold at 0 K of dissociative attachment, with the electron on what is lost, in eV", "methods_and_checks": ["A threshold is the least energy that an electron has to bring for the parts at rest, with no barrier or resonance calculated, and a negative one means that the step gives out energy. Single points in PySCF, in a triple-zeta basis with diffuse functions (quadruple zeta for CCSD(T)), on ωB97X-D3(BJ) structures, with a shared spin–orbit shift and, unless the value is vertical, zero-point energy. A member may never have been made. Each ion has the lowest form that any start reached. Other isomers weren't searched for, and may lie lower. Thresholds of attachment aren't checked against measurements."], "members": [{"member": "e⁻ + IrCl → Ir + Cl⁻", "ωB97M-V": 0.02, "PBE0-D3(BJ)": -0.03, "r²SCAN-D4": 0.14, "B2GP-PLYP-D3(BJ)": -0.05, "CCSD(T)": -0.07}, {"member": "e⁻ + IrHCl → IrH + Cl⁻", "ωB97M-V": -0.18, "PBE0-D3(BJ)": -0.14, "r²SCAN-D4": -0.09, "B2GP-PLYP-D3(BJ)": -0.18, "CCSD(T)": -0.2}, {"member": "e⁻ + IrH2Cl → IrH2 + Cl⁻", "ωB97M-V": -0.17, "PBE0-D3(BJ)": -0.1, "r²SCAN-D4": -0.03, "B2GP-PLYP-D3(BJ)": -0.1, "CCSD(T)": -0.14}], "agreement": {"margin": 0.05, "all methods": {"on_each_member's_sign": {"agree": 1, "disagree": 1, "too_close_to_tell": 1}, "on_each_pair's_order": {"agree": 1, "disagree": 0, "too_close_to_tell": 2}}, "PBE0-D3(BJ) against ωB97M-V": {"on_each_member's_sign": {"agree": 2, "disagree": 0, "too_close_to_tell": 1}, "on_each_pair's_order": {"agree": 2, "disagree": 0, "too_close_to_tell": 1}, "mean_difference": 0.02, "mean_absolute_difference_as_percent_of_the_mean_size": 43.2, "mean_absolute_difference_in_changes_between_members_as_percent_of_their_mean_size": 60.0}, "r²SCAN-D4 against ωB97M-V": {"on_each_member's_sign": {"agree": 1, "disagree": 0, "too_close_to_tell": 2}, "on_each_pair's_order": {"agree": 2, "disagree": 0, "too_close_to_tell": 1}, "mean_difference": 0.117, "mean_absolute_difference_as_percent_of_the_mean_size": 94.6, "mean_absolute_difference_in_changes_between_members_as_percent_of_their_mean_size": 25.0}, "B2GP-PLYP-D3(BJ) against ωB97M-V": {"on_each_member's_sign": {"agree": 2, "disagree": 0, "too_close_to_tell": 1}, "on_each_pair's_order": {"agree": 1, "disagree": 0, "too_close_to_tell": 2}, "mean_difference": 0.0, "mean_absolute_difference_as_percent_of_the_mean_size": 37.8, "mean_absolute_difference_in_changes_between_members_as_percent_of_their_mean_size": 70.0}, "CCSD(T) against ωB97M-V": {"on_each_member's_sign": {"agree": 2, "disagree": 0, "too_close_to_tell": 1}, "on_each_pair's_order": {"agree": 2, "disagree": 0, "too_close_to_tell": 1}, "mean_difference": -0.0267, "mean_absolute_difference_as_percent_of_the_mean_size": 37.8, "mean_absolute_difference_in_changes_between_members_as_percent_of_their_mean_size": 60.0}}}, {"quantity": "the threshold at 0 K of dissociative ionisation, in eV", "methods_and_checks": ["A threshold is the least energy that an electron has to bring for the parts at rest, with no barrier or resonance calculated, and a negative one means that the step gives out energy. Single points in PySCF, in a triple-zeta basis with diffuse functions (quadruple zeta for CCSD(T)), on ωB97X-D3(BJ) structures, with a shared spin–orbit shift and, unless the value is vertical, zero-point energy. A member may never have been made. Each ion has the lowest form that any start reached. Other isomers weren't searched for, and may lie lower. The check that follows covers only the members that are marked as within it. On 16 measured thresholds of dissociative ionisation (of halomethanes, three hydrides and three carbonyls), ωB97M-V is off by a mean of 0.25 eV (2.1%), which passes the limit of 3% that was set beforehand, as do its trends."], "members": [{"member": "e⁻ + IrCl → Ir⁺ + Cl + 2 e⁻", "note": "The methods disagree on the spin of Ir⁺: the triplet is lower in ωB97M-V, by up to 0.13 eV. The relaxed Ir⁺ is taken as the quintet in every method.", "ωB97M-V": 12.47, "PBE0-D3(BJ)": 12.35, "r²SCAN-D4": 12.55, "B2GP-PLYP-D3(BJ)": 12.27, "CCSD(T)": 12.12}, {"member": "e⁻ + IrHCl → IrH⁺ + Cl + 2 e⁻", "ωB97M-V": 12.22, "PBE0-D3(BJ)": 12.19, "r²SCAN-D4": 12.31, "B2GP-PLYP-D3(BJ)": 12.15, "CCSD(T)": 12.06}, {"member": "e⁻ + IrH2Cl → IrH2⁺ + Cl + 2 e⁻", "ωB97M-V": 12.15, "PBE0-D3(BJ)": 12.19, "r²SCAN-D4": 12.35, "B2GP-PLYP-D3(BJ)": 12.21, "CCSD(T)": 12.16}], "agreement": {"margin": 0.05, "all methods": {"on_each_member's_sign": {"agree": 3, "disagree": 0}, "on_each_pair's_order": {"agree": 1, "disagree": 1, "too_close_to_tell": 1}}, "PBE0-D3(BJ) against ωB97M-V": {"on_each_member's_sign": {"agree": 3, "disagree": 0}, "on_each_pair's_order": {"agree": 2, "disagree": 0, "too_close_to_tell": 1}, "mean_difference": -0.0367, "mean_absolute_difference_as_percent_of_the_mean_size": 0.5, "mean_absolute_difference_in_changes_between_members_as_percent_of_their_mean_size": 50.0}, "r²SCAN-D4 against ωB97M-V": {"on_each_member's_sign": {"agree": 3, "disagree": 0}, "on_each_pair's_order": {"agree": 2, "disagree": 0, "too_close_to_tell": 1}, "mean_difference": 0.123, "mean_absolute_difference_as_percent_of_the_mean_size": 1.0, "mean_absolute_difference_in_changes_between_members_as_percent_of_their_mean_size": 37.5}, "B2GP-PLYP-D3(BJ) against ωB97M-V": {"on_each_member's_sign": {"agree": 3, "disagree": 0}, "on_each_pair's_order": {"agree": 2, "disagree": 1}, "mean_difference": -0.07, "mean_absolute_difference_as_percent_of_the_mean_size": 0.9, "mean_absolute_difference_in_changes_between_members_as_percent_of_their_mean_size": 81.3}, "CCSD(T) against ωB97M-V": {"on_each_member's_sign": {"agree": 3, "disagree": 0}, "on_each_pair's_order": {"agree": 1, "disagree": 1, "too_close_to_tell": 1}, "mean_difference": -0.167, "mean_absolute_difference_as_percent_of_the_mean_size": 1.4, "mean_absolute_difference_in_changes_between_members_as_percent_of_their_mean_size": 112.5}}}, {"quantity": "the threshold at 0 K of dissociative attachment, with the electron on what remains, in eV", "methods_and_checks": ["A threshold is the least energy that an electron has to bring for the parts at rest, with no barrier or resonance calculated, and a negative one means that the step gives out energy. Single points in PySCF, in a triple-zeta basis with diffuse functions (quadruple zeta for CCSD(T)), on ωB97X-D3(BJ) structures, with a shared spin–orbit shift and, unless the value is vertical, zero-point energy. A member may never have been made. Each ion has the lowest form that any start reached. Other isomers weren't searched for, and may lie lower. Thresholds of attachment aren't checked against measurements."], "members": [{"member": "e⁻ + IrCl → Ir⁻ + Cl", "note": "ωB97M-V is 0.41 eV from CCSD(T) for this value, so the main value is unsure. The spin–orbit shift, which is only rough for a transition metal's ions, is 0.20 eV for this value.", "ωB97M-V": 2.21, "PBE0-D3(BJ)": 2.08, "r²SCAN-D4": 2.12, "B2GP-PLYP-D3(BJ)": 1.96, "CCSD(T)": 1.8}, {"member": "e⁻ + IrHCl → IrH⁻ + Cl", "note": "ωB97M-V is 0.37 eV from CCSD(T) for this value, so the main value is unsure. In the reference determinant of B2GP-PLYP-D3(BJ), IrH⁻ is a mixture of spins (⟨S²⟩ is 1.06, against 0.75 for a pure doublet), which makes B2GP-PLYP-D3(BJ) less sure.", "ωB97M-V": 2.27, "PBE0-D3(BJ)": 2.19, "r²SCAN-D4": 2.18, "B2GP-PLYP-D3(BJ)": 2.16, "CCSD(T)": 1.9}, {"member": "e⁻ + IrH2Cl → IrH2⁻ + Cl", "note": "The methods disagree on the spin of IrH2⁻: the triplet is lower in ωB97M-V, by up to 0.03 eV. The relaxed IrH2⁻ is taken as the singlet in every method. ωB97M-V is 0.37 eV from CCSD(T) for this value, so the main value is unsure.", "ωB97M-V": 2.68, "PBE0-D3(BJ)": 2.6, "r²SCAN-D4": 2.63, "B2GP-PLYP-D3(BJ)": 2.39, "CCSD(T)": 2.3}], "agreement": {"margin": 0.05, "all methods": {"on_each_member's_sign": {"agree": 3, "disagree": 0}, "on_each_pair's_order": {"agree": 3, "disagree": 0}}, "PBE0-D3(BJ) against ωB97M-V": {"on_each_member's_sign": {"agree": 3, "disagree": 0}, "on_each_pair's_order": {"agree": 3, "disagree": 0}, "mean_difference": -0.0967, "mean_absolute_difference_as_percent_of_the_mean_size": 4.1, "mean_absolute_difference_in_changes_between_members_as_percent_of_their_mean_size": 10.6}, "r²SCAN-D4 against ωB97M-V": {"on_each_member's_sign": {"agree": 3, "disagree": 0}, "on_each_pair's_order": {"agree": 3, "disagree": 0}, "mean_difference": -0.0767, "mean_absolute_difference_as_percent_of_the_mean_size": 3.2, "mean_absolute_difference_in_changes_between_members_as_percent_of_their_mean_size": 8.5}, "B2GP-PLYP-D3(BJ) against ωB97M-V": {"on_each_member's_sign": {"agree": 3, "disagree": 0}, "on_each_pair's_order": {"agree": 3, "disagree": 0}, "mean_difference": -0.217, "mean_absolute_difference_as_percent_of_the_mean_size": 9.1, "mean_absolute_difference_in_changes_between_members_as_percent_of_their_mean_size": 38.3}, "CCSD(T) against ωB97M-V": {"on_each_member's_sign": {"agree": 3, "disagree": 0}, "on_each_pair's_order": {"agree": 3, "disagree": 0}, "mean_difference": -0.387, "mean_absolute_difference_as_percent_of_the_mean_size": 16.2, "mean_absolute_difference_in_changes_between_members_as_percent_of_their_mean_size": 8.5}}}]}